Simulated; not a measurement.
{"material": "amorphous BeSiO₃ on SiGe", "family": "amorphous insulators on silicon, germanium and other cubic channels", "design": {"channel": "SiGe", "host": "Be", "guest": "Si", "share": 0.5, "nitrogen": 0}, "what": "one cell of amorphous BeSiO₃", "formula": "Be26O78Si26", "method": "Quenched from the melt with the learned potential PET-MAD, which also gave the vibrations, and relaxed with its cell in r²SCAN (our DFT code). The gap with vibrations is from one snapshot, so its difference from the gap at rest is noisy. A gap is at Γ. It passes over one filled level for every 20 anions, and up to as many empty ones that are spread over fewer than ten atoms. The optical permittivity is from r²SCAN in VASP.", "check_against_measurements": {"summary": "This method failed its check, against internal photoemission from one group on 12 channels and photoemission from seven groups on silicon. Between channels, a change in the insulator's conduction edge over the channel's valence edge was 0.68 eV off (root mean square), where 0.5 was allowed and predicting no change gives 0.70. A change of insulator was 0.69 eV off for electrons, against 0.64, and 0.87 for holes, against 0.92. Without silica, both were about twice as far off as predicting no change. Against internal photoemission, the conduction edges of insulators other than silica lay 0.5 eV too low on silicon, on average, and 0.5 eV too high on germanium. Barriers for holes were 0.7 eV too high on average, and Al₂O₃'s and HfO₂'s on silicon 0.9 to 2.3 eV too high. Nine of the alloy channels weren't compared, SiGe among them. The channel's gap, which the barrier for electrons subtracts, is unchecked, as are the density, the permittivity and the bonds.", "properties": {}}, "caveats": ["By our own rule, a cell is partly crystallised if its cations' strongest Bragg peak is over half a perfect crystal's. Glassy ones have 0.15 to 0.4 of it, and some lie between.", "The hybrid's gaps of these glasses can miss those of real films by about 2 eV either way. Silica's is 9.9 eV against a measured 8.9 (Afanas'ev and Stesmans, 2000)."], "quench_ps": 14.4, "partly_crystallised": false, "density_g_cm3": 2.312, "optical_permittivity_zz": 2.337, "gap_ev": {"r2scan": 5.47, "hse06": 6.609, "dielectric_dependent_pbe0": 9.184, "dielectric_dependent_pbe0_with_vibrations": 8.999}, "cations": {"Be": {"anions_around": 3.308, "median_bond_angstrom": 1.579}, "Si": {"anions_around": 4.0, "median_bond_angstrom": 1.625}}, "largest_force_left_ev_angstrom": 0.041, "structure_from_learned_potential": {"lattice_angstrom": [[11.722, 0.0, 0.0], [0.0, 11.722, 0.0], [0.0, 0.0, 11.722]], "sites_fractional": [["O", 0.3881, 0.2392, 0.8551], ["O", 0.0675, 0.0992, 0.0658], ["O", 0.4124, 0.7265, 0.2241], ["O", 0.9764, 0.4524, 0.8025], ["Be", 0.6347, 0.2203, 0.3971], ["O", 0.2168, 0.9358, 0.6114], ["O", 0.3442, 0.918, 0.2874], ["O", 0.3421, 0.0638, 0.9297], ["O", 0.3816, 0.8658, 0.8603], ["Be", 0.2144, 0.6027, 0.6099], ["Si", 0.1368, 0.2217, 0.1007], ["Si", 0.1511, 0.1971, 0.3538], ["Si", 0.9092, 0.5916, 0.1377], ["Si", 0.494, 0.3558, 0.5457], ["Be", 0.4168, 0.7413, 0.5976], ["Be", 0.5096, 0.0717, 0.6153], ["O", 0.3415, 0.6387, 0.6535], ["O", 0.1047, 0.2519, 0.2316], ["Be", 0.8698, 0.3457, 0.1401], ["Be", 0.3563, 0.6073, 0.0058], ["O", 0.765, 0.7708, 0.6613], ["O", 0.1884, 0.5178, 0.5025], ["O", 0.3239, 0.6425, 0.8898], ["O", 0.0536, 0.2959, 0.0153], ["Be", 0.7315, 0.4085, 0.5288], ["Si", 0.507, 0.2029, 0.1892], ["O", 0.6616, 0.0809, 0.3773], ["O", 0.568, 0.9075, 0.2311], ["O", 0.8109, 0.9943, 0.7736], ["O", 0.4078, 0.0747, 0.5263], ["O", 0.058, 0.1176, 0.4224], ["Be", 0.8227, 0.3042, 0.3645], ["O", 0.3753, 0.4137, 0.524], ["O", 0.1773, 0.5559, 0.7379], ["Si", 0.9288, 0.1503, 0.4514], ["Si", 0.2153, 0.958, 0.2983], ["O", 0.848, 0.0555, 0.5093], ["Si", 0.4883, 0.897, 0.7755], ["O", 0.6113, 0.8964, 0.84], ["O", 0.231, 0.0937, 0.3112], ["Be", 0.3373, 0.1885, 0.9673], ["Si", 0.9143, 0.0845, 0.7705], ["O", 0.1457, 0.715, 0.5376], ["O", 0.3536, 0.5119, 0.2525], ["O", 0.626, 0.2578, 0.2536], ["O", 0.7915, 0.5857, 0.7905], ["Be", 0.8698, 0.2883, 0.6236], ["O", 0.6152, 0.6836, 0.509], ["Si", 0.3142, 0.5755, 0.7743], ["O", 0.2024, 0.6591, 0.3213], ["O", 0.0311, 0.0412, 0.724], ["O", 0.4615, 0.0313, 0.7359], ["Si", 0.6711, 0.3817, 0.2068], ["O", 0.5567, 0.1327, 0.0825], ["Si", 0.4413, 0.8654, 0.2066], ["O", 0.1603, 0.8906, 0.4046], ["O", 0.8711, 0.2171, 0.1106], ["Be", 0.3122, 0.0394, 0.6084], ["O", 0.9182, 0.456, 0.0833], ["O", 0.7827, 0.0166, 0.1982], ["Be", 0.8393, 0.1349, 0.2115], ["Be", 0.9224, 0.7674, 0.9776], ["O", 0.7714, 0.5221, 0.4554], ["O", 0.1117, 0.5159, 0.961], ["O", 0.8523, 0.2, 0.7173], ["O", 0.857, 0.6798, 0.0518], ["O", 0.501, 0.2999, 0.6747], ["Si", 0.0816, 0.9562, 0.0685], ["Be", 0.2568, 0.4007, 0.4791], ["O", 0.8018, 0.3799, 0.2531], ["O", 0.6357, 0.0824, 0.5988], ["Be", 0.4384, 0.145, 0.4176], ["Si", 0.1276, 0.6193, 0.431], ["O", 0.2077, 0.2937, 0.427], ["O", 0.2583, 0.1058, 0.7105], ["O", 0.8431, 0.5985, 0.2576], ["Si", 0.7448, 0.9157, 0.8649], ["Si", 0.4546, 0.4619, 0.1697], ["O", 0.7368, 0.9869, 0.9882], ["Be", 0.6429, 0.5631, 0.4915], ["Be", 0.0225, 0.4235, 0.0024], ["Be", 0.8114, 0.2273, 0.8471], ["O", 0.3969, 0.8946, 0.0772], ["O", 0.559, 0.3833, 0.8793], ["O", 0.492, 0.8127, 0.6722], ["O", 0.3737, 0.4526, 0.7828], ["Si", 0.4541, 0.3441, 0.7966], ["O", 0.0563, 0.7318, 0.9631], ["O", 0.3496, 0.7919, 0.4982], ["O", 0.1855, 0.9212, 0.983], ["Be", 0.8259, 0.9633, 0.0857], ["Si", 0.2238, 0.8362, 0.514], ["O", 0.265, 0.2254, 0.0653], ["Be", 0.663, 0.9919, 0.2668], ["Si", 0.3248, 0.9323, 0.967], ["O", 0.9965, 0.5895, 0.4111], ["O", 0.58, 0.4797, 0.2356], ["O", 0.5983, 0.4491, 0.541], ["Si", 0.3054, 0.6406, 0.2313], ["O", 0.0466, 0.6122, 0.1547], ["Si", 0.7215, 0.7691, 0.5328], ["O", 0.9348, 0.2717, 0.5148], ["O", 0.8217, 0.8002, 0.8771], ["O", 0.7284, 0.2984, 0.4518], ["O", 0.9135, 0.1481, 0.8976], ["O", 0.7875, 0.3676, 0.8658], ["O", 0.1288, 0.9269, 0.1943], ["O", 0.6873, 0.3766, 0.0685], ["O", 0.2506, 0.6463, 0.0952], ["Be", 0.6552, 0.0994, 0.0036], ["Be", 0.154, 0.0282, 0.6939], ["Be", 0.0864, 0.5157, 0.8237], ["O", 0.6922, 0.1989, 0.919], ["Si", 0.6702, 0.3354, 0.9384], ["O", 0.446, 0.5311, 0.0536], ["O", 0.4496, 0.3248, 0.1493], ["O", 0.4448, 0.1356, 0.2866], ["O", 0.8113, 0.4051, 0.6475], ["O", 0.6899, 0.8942, 0.4851], ["O", 0.8743, 0.1869, 0.3269], ["O", 0.8282, 0.7333, 0.4458], ["O", 0.9494, 0.9135, 0.0481], ["Be", 0.3599, 0.1082, 0.797], ["Be", 0.9601, 0.1859, 0.0134], ["O", 0.5157, 0.252, 0.4547], ["Si", 0.843, 0.4646, 0.7714], ["Be", 0.7928, 0.7134, 0.7715], ["Si", 0.8595, 0.6115, 0.3941], ["Si", 0.7095, 0.028, 0.4997], ["Si", 0.1167, 0.6366, 0.0374]]}, "structure_after_r2scan": {"lattice_angstrom": [[11.497, -0.087, 0.078], [-0.087, 11.795, -0.056], [0.078, -0.056, 11.719]], "sites_fractional": [["O", 0.3893, 0.2365, 0.8606], ["O", 0.0653, 0.0979, 0.0685], ["O", 0.417, 0.7247, 0.2218], ["O", 0.9823, 0.4546, 0.7908], ["Be", 0.6345, 0.2232, 0.3984], ["O", 0.2286, 0.9302, 0.6165], ["O", 0.3384, 0.9159, 0.2707], ["O", 0.3481, 0.0596, 0.9349], ["O", 0.3698, 0.866, 0.8502], ["Be", 0.2265, 0.6027, 0.6049], ["Si", 0.138, 0.22, 0.102], ["Si", 0.1526, 0.196, 0.3492], ["Si", 0.9077, 0.5914, 0.137], ["Si", 0.4887, 0.3545, 0.5506], ["Be", 0.4467, 0.7349, 0.5778], ["Be", 0.5113, 0.0838, 0.6191], ["O", 0.3597, 0.6325, 0.6442], ["O", 0.1022, 0.2541, 0.2317], ["Be", 0.8736, 0.3457, 0.141], ["Be", 0.3657, 0.6057, 0.0021], ["O", 0.7563, 0.7626, 0.661], ["O", 0.1867, 0.5191, 0.4957], ["O", 0.3454, 0.6409, 0.8837], ["O", 0.0582, 0.295, 0.0153], ["Be", 0.7297, 0.4126, 0.5312], ["Si", 0.5033, 0.2038, 0.1923], ["O", 0.659, 0.0821, 0.3795], ["O", 0.5698, 0.9083, 0.2296], ["O", 0.8062, 0.9921, 0.7743], ["O", 0.4088, 0.0793, 0.5301], ["O", 0.0596, 0.1159, 0.4204], ["Be", 0.824, 0.3064, 0.3627], ["O", 0.3683, 0.4111, 0.5333], ["O", 0.1867, 0.5618, 0.7345], ["Si", 0.9293, 0.1502, 0.4509], ["Si", 0.2103, 0.9567, 0.2966], ["O", 0.8478, 0.0522, 0.5059], ["Si", 0.4838, 0.8976, 0.7709], ["O", 0.6035, 0.8955, 0.8435], ["O", 0.2277, 0.0924, 0.299], ["Be", 0.3465, 0.1828, 0.9748], ["Si", 0.9132, 0.0818, 0.7694], ["O", 0.1571, 0.7157, 0.5393], ["O", 0.3484, 0.5135, 0.2524], ["O", 0.6268, 0.2574, 0.2535], ["O", 0.7917, 0.5836, 0.792], ["Be", 0.8687, 0.2866, 0.6251], ["O", 0.5914, 0.6851, 0.5165], ["Si", 0.3277, 0.5755, 0.7674], ["O", 0.1994, 0.6643, 0.3182], ["O", 0.0289, 0.033, 0.7199], ["O", 0.4604, 0.0326, 0.7351], ["Si", 0.6711, 0.3821, 0.208], ["O", 0.549, 0.1358, 0.0814], ["Si", 0.4434, 0.8619, 0.1993], ["O", 0.1678, 0.8935, 0.4109], ["O", 0.87, 0.2186, 0.1102], ["Be", 0.3192, 0.0374, 0.6183], ["O", 0.9215, 0.4558, 0.0837], ["O", 0.7827, 0.0195, 0.1985], ["Be", 0.8398, 0.1376, 0.2114], ["Be", 0.9191, 0.7643, 0.9762], ["O", 0.7636, 0.5313, 0.4618], ["O", 0.1156, 0.5164, 0.9573], ["O", 0.853, 0.1976, 0.7182], ["O", 0.8532, 0.6766, 0.0517], ["O", 0.4979, 0.292, 0.6755], ["Si", 0.0768, 0.9556, 0.0736], ["Be", 0.2531, 0.4011, 0.4773], ["O", 0.8044, 0.3815, 0.2535], ["O", 0.6396, 0.0967, 0.6007], ["Be", 0.4363, 0.1474, 0.4206], ["Si", 0.1275, 0.6246, 0.4319], ["O", 0.2133, 0.2916, 0.4217], ["O", 0.2562, 0.1029, 0.7181], ["O", 0.8418, 0.5988, 0.259], ["Si", 0.7395, 0.9142, 0.8671], ["Si", 0.4536, 0.4621, 0.1728], ["O", 0.732, 0.9878, 0.9895], ["Be", 0.6322, 0.5651, 0.5007], ["Be", 0.0299, 0.4224, 0.0055], ["Be", 0.814, 0.2269, 0.8476], ["O", 0.4065, 0.8824, 0.0663], ["O", 0.5622, 0.3833, 0.8768], ["O", 0.4963, 0.8188, 0.665], ["O", 0.3736, 0.4476, 0.7811], ["Si", 0.4538, 0.3409, 0.7982], ["O", 0.056, 0.7297, 0.9585], ["O", 0.3639, 0.7898, 0.4885], ["O", 0.1854, 0.9193, 0.992], ["Be", 0.8213, 0.963, 0.0857], ["Si", 0.2384, 0.8357, 0.5138], ["O", 0.2699, 0.2204, 0.0704], ["Be", 0.6622, 0.9952, 0.2677], ["Si", 0.3259, 0.9279, 0.9659], ["O", 0.9902, 0.6059, 0.4197], ["O", 0.5801, 0.4795, 0.2404], ["O", 0.5935, 0.4501, 0.5498], ["Si", 0.3046, 0.6418, 0.2279], ["O", 0.0472, 0.6156, 0.1517], ["Si", 0.705, 0.7725, 0.5367], ["O", 0.938, 0.2686, 0.5182], ["O", 0.8156, 0.7988, 0.8776], ["O", 0.7289, 0.305, 0.4512], ["O", 0.9153, 0.1462, 0.8968], ["O", 0.7937, 0.3671, 0.8671], ["O", 0.1127, 0.9238, 0.2017], ["O", 0.6861, 0.3777, 0.0694], ["O", 0.2545, 0.6474, 0.0898], ["Be", 0.6509, 0.1008, 0.0033], ["Be", 0.1554, 0.0205, 0.6952], ["Be", 0.0932, 0.5171, 0.8185], ["O", 0.6917, 0.1998, 0.9202], ["Si", 0.6722, 0.336, 0.939], ["O", 0.4491, 0.5266, 0.055], ["O", 0.446, 0.3253, 0.1571], ["O", 0.4426, 0.1349, 0.2904], ["O", 0.8088, 0.4027, 0.648], ["O", 0.6741, 0.8988, 0.4978], ["O", 0.8744, 0.1894, 0.3278], ["O", 0.8057, 0.7403, 0.4387], ["O", 0.9441, 0.9109, 0.0465], ["Be", 0.3586, 0.107, 0.803], ["Be", 0.9602, 0.1849, 0.0129], ["O", 0.5131, 0.2565, 0.4543], ["Si", 0.8457, 0.4645, 0.7696], ["Be", 0.7869, 0.7102, 0.7727], ["Si", 0.8515, 0.6198, 0.3952], ["Si", 0.7056, 0.0312, 0.5016], ["Si", 0.1185, 0.6378, 0.0329]]}, "run_times": ["r²SCAN and HSE06 on the channel's crystal in our DFT code (8 atoms): 40 s on 16 vCPUs (AMD EPYC).", "melt, quench and vibrations of the glass with PET-MAD, 6 runs (130 atoms): 3,384 to 3,526 s each on 4 vCPUs (AMD EPYC).", "r²SCAN relaxation of the glass in our DFT code, 6 runs (130 atoms): 120 to 765 s each on 16 vCPUs (AMD EPYC, Intel Xeon).", "levels of the glass in our DFT code, once with HSE06 and twice with dielectric-dependent PBE0, 6 runs (130 atoms): 273 to 659 s each on 16 vCPUs (AMD EPYC, Intel Xeon).", "melt and quench of the insulator on the channel with PET-MAD, 10 runs (254 atoms): 1,217 to 1,879 s each on 16 vCPUs (AMD EPYC).", "r²SCAN relaxation of the stack in our DFT code, 10 runs (254 atoms): 165 to 442 s each on 16 vCPUs (AMD EPYC, Intel Xeon)."]}